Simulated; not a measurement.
{"formula": "La3NpP2N8", "space_group": "P-3m1", "property": "refractive index and optical absorption", "method": {"name": "r²SCAN by independent particles, moved to HSE06's gap, without excitons, local fields, phonons or spin–orbit coupling", "program": "dft", "known_error": "In our test on PbTe, whose gap spin–orbit coupling nearly closes, this method falsely made it a solar cell of 28% efficiency."}, "notes": ["Spin–orbit coupling, which is left out, splits a partly filled f shell, and may change the gap and this spectrum markedly.", "The onsets share the error of HSE06's gap. We have no test on such magnets, and in our tests on four magnetic dioxides of actinides HSE06 missed the measured gap by 0.3 eV on average.", "The remaining notes are on the crystal's structure and ground state.", "A partly filled 5f shell has several states in r²SCAN, and a calculation can end in one that is up to 0.1 eV per atom above the lowest, with another gap and another ranking of the magnetic orders.", "The ground state's moments on neptunium are the spins alone, without the orbital moments that spin–orbit coupling brings. The real moments on neptunium, and their order, may be quite different, or they may vanish.", "r²SCAN puts the filled 5f levels of neptunium too high and the empty ones too low, so the real gap may be much wider than r²SCAN's.", "The ground state's two gaps alone don't show whether spin–orbit coupling has inverted the bands.", "With spin–orbit coupling a gap in r²SCAN is usually too narrow, unless the bands are inverted, so it needn't be nearer the real one than the gap without.", "r²SCAN can choose the wrong magnetic order, or give one to a crystal that really has none."], "caution": "Some of these results are doubtful; see the notes after them.", "structure": {"cell": {"a": 5.63, "c": 7.103}, "sites": [["La", "1a", 0, 0, 0], ["La", "2d", "1/3", "2/3", 0.3216], ["Np", "1b", 0, 0, 0.5], ["P", "2d", "1/3", "2/3", 0.7862], ["N", "2d", "1/3", "2/3", 0.0106], ["N", "6i", 0.1771, 0.8229, 0.694]], "relaxed_in": "r²SCAN", "starting_structure": "a calculated one from the Alexandria database"}, "values": {"refractive_index_at_long_wavelengths": 2.65, "electronic_permittivity": 7.01, "refractive_index_at_589_nm": 2.89, "refractive_index_at_589_nm_by_polarisation": {"across c": 2.91, "along c": 2.85}, "birefringence_at_long_wavelengths": 0.058, "birefringence_at_589_nm": 0.058, "abbe_number": null, "onset_of_direct_absorption_at_1_per_μm_eV": 2.36, "onset_above_band_gap_eV": 0.61, "onset_of_direct_absorption_at_10_per_μm_eV": 3.08, "direct_absorption_at_589_nm_per_μm": 0.23, "efficiency_of_an_ideal_solar_cell_0.5_μm_thick_by_direct_absorption_percent": 12.8}, "ground_state": {"method": "r²SCAN", "program": "dft", "energy_above_hull_meV_per_atom": 26, "magnetic_order": "antiferromagnetic", "kind_of_order_is_decided_in_this_method": false}, "notes_on_the_results": {"notes": ["Spin–orbit coupling takes much of r²SCAN's gap, so this spectrum, which lacks it, may be far from the real one.", "Every transition is moved up by 1.38 eV, which makes the least direct gap 1.96 eV, as in HSE06. The band gap in HSE06 is 1.75 eV, and without phonons nothing is absorbed between the two.", "The transition across r²SCAN's least direct gap is forbidden or nearly so: its Kane energy 2|p|²/m is under 0.01 eV. The first transition at that point whose mean Kane energy is 1 eV or more lies 1.14 eV higher.", "Direct absorption that is under 1 per μm, but can still matter in a thick piece, begins at the least direct gap of 1.96 eV.", "Some polarisation reaches 1 per μm at 2.33 eV, and at 2.97 eV all of them do, a spread of 0.64 eV. By axis, it is first reached at 2.33 eV across c and 2.97 eV along c.", "Up to 9 eV, the mean ε₂, smoothed by 0.1 eV, has peaks of 4.8 at 3.8 eV, 6.9 at 5.4 eV, 7.3 at 6.2 eV and 7.3 at 7.1 eV.", "Light of 589 nm lies above the direct gap, so the index there is the real part of a complex one, which we haven't tested and which can change fast with the wavelength. The mean index rises by 0.0958 from 656 to 486 nm, for an Abbe number of 19.8, which doesn't count, since the crystal absorbs at or near those wavelengths.", "Sunlight (AM1.5G) offers 21.0 mA/cm² above the band gap of 1.75 eV, of which a film 500 nm thick on a mirror, with no reflection at its front, absorbs 9.7 by direct transitions. With only the radiative loss of a perfect absorber with that gap, a film's efficiency would be 12.8%. That is as uncertain as the absorption near the edge.", "The shift exceeds the gap that it corrects, so the strength of the absorption near the edge is uncertain. Where that absorption is strong, the index is uncertain too, even at long wavelengths. In a magnet one shift for all transitions is crude, and those within an ion's own shell, which colour many such crystals, are missing. With Np, spin–orbit coupling could lower the edge by anything from almost nothing to about 1.2 eV, and no value from this spectrum is corrected for that. If p, d or f levels of Np form a band edge, spin–orbit coupling mixes them, which can brighten a weak or forbidden transition, though not one that parity forbids, and can shrink the spread between polarisations. r²SCAN misplaces the f levels of La and Np, so the transitions from or to them are unreliable.", "The remaining notes are on the crystal's structure and ground state.", "The magnetic order is undecided, since the lowest states are too close to rank with confidence.", "The gap depends on the order: in r²SCAN and on the same k-points, another state, with a net moment of 2.0 μB per formula unit, has a gap that is 0.07 eV narrower."]}, "run_times": {"this_property": ["HSE06 single point with band energies (28 atoms, 36 k-points, bands at 3 k-points, spin-polarised): 7.3 min on 16 vCPUs (Intel Xeon).", "HSE06 single point with band energies (28 atoms, 36 k-points, bands at 3 k-points, spin-polarised): 42 min on 32 vCPUs (Intel Xeon).", "PBEsol+U single point, 2 runs (28 atoms, 9 k-points, spin-polarised): 9 to 18 s each on 4 vCPUs.", "PBEsol+U search for the lowest filling of the orbitals (28 atoms, 9 k-points, spin-polarised, light settings): 3.8 min on 4 vCPUs (Intel Xeon).", "r²SCAN single point with independent-particle optics, 2 runs (28 atoms, 144 k-points, spin-polarised): 21 s (1 k-point for the optics, 132 empty bands) and 16 min (180 empty bands, k·p interpolation between the k-points) on 16 vCPUs.", "Together these used 29 vCPU-hours."]}}